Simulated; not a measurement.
{"formula": "Cu2VO4(OH)", "space_group": "P2_12_12_1", "property": "altermagnetism and spin splitting", "method": {"name": "r²SCAN+U (U = 3 eV on Cu and 1 eV on V)", "program": "dft", "known_error": "Its classing of a given order agreed with a second analysis for all 137 antiferromagnets in our tests, and r²SCAN overstated the largest splitting by 40% in the one metal that we set against photoemission (Yang et al., arXiv:2405.12575)."}, "notes": ["These values belong to the calculated collinear order, which may well not be the real one, and another order would have others.", "The remaining notes are on the crystal's structure and ground state.", "In our tests on ten oxides and oxychlorides of divalent Cu, the gap in r²SCAN with a U missed measured ones by 0.4 eV on average, and was from 1.0 too narrow to 0.4 too wide.", "r²SCAN+U can choose the wrong magnetic order, or give one to a crystal that really has none."], "caution": "Some of these results are doubtful; see the notes after them.", "values": {"is_altermagnet": true, "largest_spin_moment_within_a_sphere_μB": 0.73, "wave_type": "d", "mean_splitting_in_the_top_1_eV_of_filled_states_eV": 0.007, "mean_splitting_in_the_bottom_1_eV_of_empty_states_eV": 0.0, "largest_splitting_in_those_filled_states_eV": 0.049, "is_clearly_below_other_sorts_of_order": false, "best_other_order_less_best_altermagnet_meV_per_magnetic_atom": 0.2}, "structure": {"cell": {"a": 6.063, "b": 8.527, "c": 14.98}, "sites": [["Cu", "4a", 0.0306, 0.1175, 0.1398], ["Cu", "4a", 0.0403, 0.3788, 0.8654], ["Cu", "4a", 0.1886, 0.1655, 0.5737], ["Cu", "4a", 0.2266, 0.8979, 0.2859], ["V", "4a", 0.2052, 0.5627, 0.58], ["V", "4a", 0.2246, 0.2783, 0.3455], ["O", "4a", 0.0143, 0.8921, 0.177], ["O", "4a", 0.0411, 0.1483, 0.8808], ["O", "4a", 0.0363, 0.6058, 0.8319], ["O", "4a", 0.0676, 0.3419, 0.1217], ["O", "4a", 0.2084, 0.5733, 0.4689], ["O", "4a", 0.2211, 0.2095, 0.449], ["O", "4a", 0.2156, 0.9379, 0.5622], ["O", "4a", 0.2152, 0.3724, 0.6154], ["O", "4a", 0.2232, 0.6719, 0.2856], ["O", "4a", 0.2414, 0.1216, 0.2746], ["H", "4a", 0.2372, 0.6364, 0.2226], ["H", "4a", 0.2722, 0.1015, 0.0014]], "relaxed_in": "r²SCAN+U (U = 3 eV on Cu and 1 eV on V)", "starting_structure": "a measured one from the Crystallography Open Database"}, "ground_state": {"method": "r²SCAN+U", "program": "dft", "energy_above_hull_meV_per_atom": 0, "magnetic_order": "antiferromagnetic"}, "notes_on_the_results": {"notes": ["In the calculated order, spins are parallel out to 2.96 Å, and opposed in all of the Cu1–Cu2 pairs at 2.97 Å and in all of the Cu2–Cu4 pairs at 3.00 Å. An element's sites are numbered as they come in the structure. The real crystal's pattern can be another.", "It is an altermagnet, of d-wave type. No translation or inversion takes one spin's atoms to the other's, but a twofold screw rotation does. So the two spins' bands are split, with a sign that changes across two surfaces through Γ. Of the orders that were searched, the best that isn't an altermagnet lies within 0.5 meV per Cu of it, which is too close to rank. An order that alternates from cell to cell is no altermagnet. For each of the 7 distinct ways to double the cell, the one that is most like this order was also run, with no atom moved from this order's own relaxed structure. The lowest of those, which alternates across the (001) planes, lies within 0.5 meV per Cu of it, which is too close to rank. The energy that is given for the best other order counts the lowest of the doubled cells too.", "The splittings leave out spin–orbit coupling, and are between each band and the same band of the other spin at its k-point. A mean splitting is over a mesh of 251 k-points that is skewed to keep off the planes where symmetry allows no splitting. The largest splitting found in the top 1 eV of the filled states is 0.049 eV, between −1.04 and −0.99 eV from the valence top, at a point near k = (0.21, 0.01, 0.23). Bands are paired in order of energy, which understates a splitting where they cross. Here k is in the reciprocal axes of the conventional cell."]}, "run_times": {"this_property": ["r²SCAN+U single point with band energies, 2 runs (72 atoms, 60 k-points, spin-polarised): 7.1 min (bands at 63 k-points) and 7.9 min (bands at 62 k-points) on 16 vCPUs (Intel Xeon).", "r²SCAN+U single point, 8 runs (spin-polarised): from 2.8 min (72 atoms, 32 k-points) to 10 min (144 atoms, 16 k-points) on 16 vCPUs (Intel Xeon), summing to 51 min.", "Together these used 18 vCPU-hours."]}}